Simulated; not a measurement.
{"formula": "RbFeHfTe3", "space_group": "P-1", "property": "electric field gradients and quadrupole couplings", "method": {"name": "r²SCAN+rVV10", "program": "dft", "known_error": "In our tests on 74 crystals, none a known magnet or with a U, 83 quadrupole couplings lay typically 10% from the measured ones, but small ones can be far off, and in four salts with nearly degenerate d orbitals Fe's Mössbauer splittings were mostly 1.6 to 3 times too large."}, "notes": ["The gradients are for atoms at rest. Vzz is the tensor's principal value of largest size. A coupling is the size of eQVzz/h, for the isotope's tabulated quadrupole moment Q (Stone, IAEA, INDC(NDS)-0833, 2021). A site's number counts its element's sites in the structure's order.", "Spin–orbit coupling is left out, which can move the gradients at and beside Hf and Te. In our tests it moved some heavy elements' by next to nothing, and Bi's in Bi₂Se₃ by over half.", "The gradients are those of the magnetic state, whose order, uneven filling of the orbitals or slight distortion can give a site a gradient or an asymmetry that the structure's symmetry forbids. Where it makes a site's atoms differ, the largest is given. An NQR line leaves out the hyperfine field of that order, which would split it.", "The remaining notes are on the crystal's structure and ground state.", "r²SCAN's large moments can open a gap in a chalcogenide or pnictide of Fe, Co or Ni that is really a metal, as FeSe is, though a real gap may also be over twice as wide.", "r²SCAN+rVV10 can choose the wrong magnetic order, or give one to a crystal that really has none.", "r²SCAN puts the magnetic metals Cr, Fe and Co too low in energy beside many of their compounds, so this crystal's energy above the hull may be too high."], "caution": "Some of these results are doubtful; see the notes after them.", "structure": {"cell": {"a": 8.17, "b": 10.397, "c": 10.471, "alpha": 67.34, "beta": 89.43, "gamma": 67.19}, "sites": [["Rb", "2i", 0.2388, 0.2599, 0.2602], ["Rb", "2i", 0.2599, 0.7309, 0.7512], ["Fe", "2i", 0.1959, 0.4, 0.6139], ["Fe", "2i", 0.361, 0.5727, 0.4114], ["Hf", "2i", 0.0486, 0.1879, 0.8392], ["Hf", "2i", 0.4777, 0.7946, 0.1764], ["Te", "2i", 0.0211, 0.7069, 0.4602], ["Te", "2i", 0.1089, 0.0269, 0.1463], ["Te", "2i", 0.1808, 0.3934, 0.8672], ["Te", "2i", 0.3131, 0.6074, 0.1459], ["Te", "2i", 0.3986, 0.9628, 0.8621], ["Te", "2i", 0.4968, 0.2624, 0.5351]], "relaxed_in": "r²SCAN+rVV10", "starting_structure": "a calculated one from the Alexandria database"}, "values": {"sites": {"Rb1": {"Vzz_1e21_V_per_m2": -2.77, "asymmetry": 0.01, "Vzz_axis": "at 31° to its shortest bond (to Te)", "isotope": "87Rb", "quadrupole_coupling_size_MHz": 8.95, "highest_NQR_line_MHz": 4.47}, "Rb2": {"Vzz_1e21_V_per_m2": -2.82, "asymmetry": 0.48, "Vzz_axis": "at 55° to its shortest bond (to Te)", "isotope": "87Rb", "quadrupole_coupling_size_MHz": 9.1, "highest_NQR_line_MHz": 4.72}, "Fe1": {"Vzz_1e21_V_per_m2": -5.68, "asymmetry": 0.06}, "Fe2": {"Vzz_1e21_V_per_m2": 3.83, "asymmetry": 0.59}, "Hf1": {"Vzz_1e21_V_per_m2": 6.84, "asymmetry": 0.08, "isotope": "177Hf", "quadrupole_coupling_size_MHz": 557, "highest_NQR_line_MHz": 119}, "Hf2": {"Vzz_1e21_V_per_m2": -6.33, "asymmetry": 0.25, "isotope": "177Hf", "quadrupole_coupling_size_MHz": 516, "highest_NQR_line_MHz": 110}, "Te1": {"Vzz_1e21_V_per_m2": -7.85, "asymmetry": 0.71}, "Te2": {"Vzz_1e21_V_per_m2": -7.68, "asymmetry": 0.18}, "Te3": {"Vzz_1e21_V_per_m2": 12.3, "asymmetry": 0.45}, "Te4": {"Vzz_1e21_V_per_m2": -9.63, "asymmetry": 0.8}, "Te5": {"Vzz_1e21_V_per_m2": -5.35, "asymmetry": 0.83}, "Te6": {"Vzz_1e21_V_per_m2": -10.6, "asymmetry": 0.75}}}, "ground_state": {"method": "r²SCAN+rVV10", "program": "dft", "energy_above_hull_meV_per_atom": 27, "magnetic_order": "antiferromagnetic"}, "notes_on_the_results": {"notes": ["Where the asymmetry is near 1, Vzz's sign and axis say little.", "The remaining notes are on the crystal's structure and ground state.", "The crystal's relaxation began in space group P2_1/m with 12 atoms in the primitive cell, and didn't keep that symmetry.", "The ground state's band edges weren't searched for again with spin–orbit coupling, so its gap with that may be too wide."]}, "run_times": {"this_property": ["r²SCAN+rVV10 single point with electric field gradients (48 atoms, 96 k-points, spin-polarised): 20 min on 32 vCPUs (AMD EPYC)."]}}